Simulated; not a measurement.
{"formula": "GeTe", "space_group": "Pnma", "property": "vacancy", "of": {"defect": "Ge vacancy", "charge": 0}, "method": {"name": "r²SCAN+rVV10 supercell, relaxed in a fixed cell", "program": "dft", "known_error": "In 25 pure metals the vacancy's energy was 0.3 eV from the measured one on average and up to 1.1 eV off, and five vacancies other than O's in compounds with a gap were 0.2 to 1.1 eV too low; no alloy or metallic compound was checked, and of magnetic compounds only two oxides, whose O vacancies were 0.3 and 0.9 eV too high."}, "notes": ["It is in a supercell of 64 atoms that repeats every 12.4 Å.", "This functional tends to spread holes that may really be localised, with a distortion and a deep level, and no starting structure was made to localise a single one.", "Only the neutral defect was calculated, though in a crystal with a gap a charged one may cost less.", "The values leave out spin–orbit coupling."], "caution": "Some of these results are doubtful; see the notes after them.", "values": {"formation_energy_with_its_atom_put_in_its_element_eV": 0.61, "the_same_with_no_atom_moved_eV": 0.72, "element_as": "Ge (space group Fd-3m)", "change_of_net_moment_muB": 0.0}, "structure": {"cell": {"a": 11.815, "b": 4.14, "c": 4.635}, "sites": [["Ge", "4c", 0.1299, 0.25, 0.0945], ["Te", "4c", 0.358, 0.25, 0.9925]], "relaxed_in": "r²SCAN+rVV10", "starting_structure": "a calculated one from the Materials Project"}, "ground_state": {"method": "r²SCAN+rVV10", "program": "dft", "energy_above_hull_meV_per_atom": 57, "magnetic_order": "none"}, "notes_on_the_results": {"notes": ["In the unrelaxed cell, electrons or holes crowd the bands, for which our own rough estimate has taken 0.39 eV off. Without such corrections, relaxing gains 0.24 eV.", "Relaxing moves the nearest atoms: 3 Te by 0.06 to 0.46 Å inwards.", "The crystal's gap in r²SCAN+rVV10 is 0.30 eV, and the vacancy leaves 2.0 holes in the valence band or near it. Electrons or holes crowd the band of so small a cell, and an estimate of that, 0.22 eV, has been taken off the energy. Even so, the vacancy's energy can lie 0.5 eV from a lone one's.", "A learned potential (PET-OMat) gave DFT its first guess, and found no other low minimum by pushing the atoms around this vacancy. From the undistorted crystal, DFT reached the same energy. Four further starting structures for DFT had a new bond between two of the vacancy's anions. Those gave no clearly lower form. Also relaxed: the same site from a starting structure with bonded anions, 0.49 eV higher (its largest move is Te's 0.93 Å and its shortest new contact is Ge–Te at 2.80 Å); the same site from a starting structure with bonded anions, 0.81 eV higher (its largest move is Te's 0.81 Å and its shortest new contact is Te–Te at 2.80 Å).", "The crystal lies above a mixture that has elemental Ge, so Ge's chemical potential in it may be above the element's, which would raise the energy by as much.", "The remaining notes are on the crystal's structure and ground state.", "Started from a learned potential's guess instead, DFT relaxes the crystal into another form, with space group Pnma and 26.71 Å³ per atom, which is 15 meV per atom lower.", "The crystal lies 57 meV per atom above another structure of this formula, one from Alexandria in space group R-3m.", "Another structure of this formula, one from the Materials Project in space group R3m, lies 32 meV per atom below the crystal.", "In r²SCAN+rVV10, a gap as narrow as this crystal's is often half the real one, or less."]}, "run_times": {"this_property": ["The learned potential PET-OMat, relaxations of a supercell with a vacancy (63 atoms, 1 defect position): 36 s on 16 vCPUs (Intel Xeon).", "r²SCAN+rVV10 relaxation in a fixed cell, 7 runs (9 k-points): from 67 s (64 atoms, 5 steps) to 2.2 min (63 atoms, 8 steps) on 16 vCPUs (AMD EPYC), summing to 13 min.", "r²SCAN+rVV10 single point, 14 runs (63 atoms): from 35 s (9 k-points) to 2.7 min (9 k-points, spin-polarised) on 16 vCPUs, summing to 23 min.", "r²SCAN+rVV10 single point, 2 runs (8 atoms): 12 s (72 k-points) and 17 s (216 k-points) on 4 vCPUs (AMD EPYC).", "Together these used 9.6 vCPU-hours.", "Its runs, timed or not, include those on the perfect crystal, but not any shared ones behind its element's energy."]}}